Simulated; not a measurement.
{"title": "Sn in place of Si, by its depth in Si(001)-2×1, calculated in a cell of four dimers", "sort": "surface segregation", "process": "epitaxy on Si from the vapour, or its doping, pretreatment or contamination", "equation": "Sn (deep) + Si (shallow) → Sn (shallow) + Si (deep)", "surface": "Si(001)-2×1, calculated in a cell of four dimers: rows of dimers, four to a cell. It is clean.", "series": [{"series": "surface segregation, as the face changes (dopant: Sn; crystal: Si; cover: none)", "what_changes": "the face", "here": "(001)-2×1 in a cell of four dimers"}, {"series": "surface segregation, as the dopant changes (crystal: Si; face: (001)-2×1 in a cell of four dimers; cover: none)", "what_changes": "the dopant", "here": "Sn"}], "method": {"slab": "The slab has 14 atomic layers, and was built at the bulk's r²SCAN+rVV10 lattice constants. Its lowest two layers are held, as is the underside's ending of H. The top's reconstruction and cover were chosen, and weren't tested against others. The dopant was relaxed from the lattice's sites. No other form, such as an interstitial, was searched for. For this record DFT relaxed all but the 32 held atoms of the slab's 128 (SnSi₁₁₁H₁₆), in a periodic cell of 10.87 by 10.87 Å at 90° (1.18 nm²) that is 32.5 Å high.", "dft": "Plane-wave PAW DFT in our DFT code, with a cutoff of 510 eV (around which the plane waves fade out), a 2×2 mesh of k-points shifted from Γ by 0.5 and 0.5 of a step, Gaussian smearing of 0.02 eV and a dipole correction. Structures were converged on r²SCAN+rVV10's own forces, to 0.03 eV/Å unless a doubt says otherwise, by our optimiser, in which a learned potential only chooses the next point. Each energy is then a single point with a search for lower electronic states, magnetic ones included. The values in HSE06-D3(BJ), rev-vdW-DF2 and RPBE are such single points on r²SCAN+rVV10's structures, and not those methods' own minima or saddles. RPBE has no dispersion term, so can put a state that dispersion binds, as it does a large adsorbed molecule, far too high.", "search": "Each slab was relaxed by DFT from the built lattice, with no search for rebuilt forms, so a lower form may exist."}, "known_errors": ["This sort of step missed our check against measurements. Against 6 measured segregation enthalpies on Si(001) and Ge(001), r²SCAN+rVV10 was off by 0.29 eV on average (53% of their mean size), and too low in 4. On the same structures the error was 0.30 eV (53%) in HSE06-D3(BJ), 0.26 eV (47%) in rev-vdW-DF2, 0.28 eV (51%) in RPBE. Of 9 differences over 0.3 eV between those cases, r²SCAN+rVV10 had the right sign in 8, and was off by 0.39 eV (72%) on average. The references are all one laboratory's, from growth that may not have reached equilibrium, and no compound was checked.", "On our structures, mostly of non-metals, VASP's single points repeated 133 of r²SCAN+rVV10's barriers to 0.008 eV on average (1% of their mean size), and 159 reaction energies to 0.012 eV (1%). A finer k-mesh moved such values by under 0.01 eV on average (under 1%), and by 0.17 eV at most.", "Segregation energies can depend more on the k-mesh than that average, where the dopant gives a carrier. A dopant can also give its carrier to the surface's own states, and its energy then needn't have levelled off by the deep reference's layer.", "Energies are electronic ones, extrapolated to no smearing, with no zero-point, thermal or entropy terms and no spin–orbit coupling. They hold for this slab and coverage, and the slab's size wasn't varied for this case."], "values": [{"quantity": "segregation energy to the top atomic layer", "definition": "The neutral slab's energy with the Sn atom there, less that with it in the ninth atomic layer, so it's negative where the shallower site is favoured. There is one Sn atom to 118 Å² of the face, so neither state is the dilute bulk's.", "eV": {"r²SCAN+rVV10": -0.98, "HSE06-D3(BJ)": -0.91, "rev-vdW-DF2": -1.07, "RPBE": -1.09}, "agreement": "The slab's 3 methods with dispersion agree on the sign, and span 0.16 eV, or 16% of r²SCAN+rVV10's value. RPBE, without dispersion, has the same sign as r²SCAN+rVV10."}, {"quantity": "segregation energy to the second atomic layer", "definition": "As for the value before, at this site.", "eV": {"r²SCAN+rVV10": -0.29, "HSE06-D3(BJ)": -0.25, "rev-vdW-DF2": -0.34, "RPBE": -0.33}, "agreement": "The slab's 3 methods with dispersion agree on the sign, and span 0.09 eV, or 31% of r²SCAN+rVV10's value. RPBE, without dispersion, has the same sign as r²SCAN+rVV10."}, {"quantity": "segregation energy to the third atomic layer (between the dimer rows)", "definition": "As for the value before, at this site.", "eV": {"r²SCAN+rVV10": -0.33, "HSE06-D3(BJ)": -0.31, "rev-vdW-DF2": -0.33, "RPBE": -0.34}, "agreement": "The slab's 3 methods with dispersion agree on the sign, and span 0.02 eV, or 6% of r²SCAN+rVV10's value. RPBE, without dispersion, has the same sign as r²SCAN+rVV10."}, {"quantity": "segregation energy to the third atomic layer (under a dimer row)", "definition": "As for the value before, at this site.", "eV": {"r²SCAN+rVV10": -0.13, "HSE06-D3(BJ)": 0.03, "rev-vdW-DF2": -0.15, "RPBE": -0.15}, "agreement": "The slab's 3 methods with dispersion lie on both sides of zero, and span 0.18 eV, or 138% of r²SCAN+rVV10's value. RPBE, without dispersion, has the same sign as r²SCAN+rVV10."}, {"quantity": "segregation energy to the fourth atomic layer (between the dimer rows)", "definition": "As for the value before, at this site.", "eV": {"r²SCAN+rVV10": -0.23, "HSE06-D3(BJ)": -0.23, "rev-vdW-DF2": -0.22, "RPBE": -0.23}, "agreement": "The slab's 3 methods with dispersion agree on the sign, and span 0.01 eV, or 4% of r²SCAN+rVV10's value. RPBE, without dispersion, has the same sign as r²SCAN+rVV10."}, {"quantity": "segregation energy to the fourth atomic layer (under a dimer row)", "definition": "As for the value before, at this site.", "eV": {"r²SCAN+rVV10": 0.14, "HSE06-D3(BJ)": 0.17, "rev-vdW-DF2": 0.11, "RPBE": 0.1}, "agreement": "The slab's 3 methods with dispersion agree on the sign, and span 0.06 eV, or 43% of r²SCAN+rVV10's value. RPBE, without dispersion, has the same sign as r²SCAN+rVV10."}, {"quantity": "segregation energy to the sixth atomic layer", "definition": "As for the value before, at this site.", "eV": {"r²SCAN+rVV10": -0.02, "HSE06-D3(BJ)": -0.02, "rev-vdW-DF2": -0.02, "RPBE": -0.02}, "agreement": "The slab's 3 methods with dispersion agree on the sign, and span 0.00 eV."}], "notes": ["HSE06-D3(BJ)'s values are less sure, since the program warned of the state “Sn in the top atomic layer”, the state “Sn in the second atomic layer”, the state “Sn in the third atomic layer (between the dimer rows)”, the state “Sn in the third atomic layer (under a dimer row)”, the state “Sn in the fourth atomic layer (between the dimer rows)”, the state “Sn in the fourth atomic layer (under a dimer row)”, the state “Sn in the sixth atomic layer” and the state “Sn in the ninth atomic layer” (dispersion reference change)."], "states": {"about": "All of these are r²SCAN+rVV10's, unless a key names another method. An atom's number is its place in the cell, and a bonded neighbour is any atom within about 1.3 times the sum of the covalent radii, which at a saddle can be a mere contact. Bader's charges are left out where their basins were doubtful, and on a slab with covalent bonds between like atoms, where their signs can mislead. Löwdin's are on another scale, and are too positive by the electrons that their orbitals miss, as their mean shows. A slab's gap and edges are those of the whole thin slab at its k-points, surface states and underside included, so they aren't the material's own. Those points omit Γ, so they can overstate even the slab's gap, and serve only to compare states. The dipole is the whole cell's, and is positive where its positive end is on top.", "each": [{"state": "Sn in the top atomic layer", "formula": "SnSi₁₁₁H₁₆", "forms_relaxed_by_dft": 2, "bonded_neighbours_Å": {"Sn6": "Si8 2.68, Si13 2.68, Si12 2.68"}, "loewdin_charges_e": {"Sn6": 0.04, "mean of all atoms": 0.04}, "gap_eV": {"r²SCAN+rVV10": 0.45, "HSE06-D3(BJ)": 0.83}, "band_edges_from_the_vacuum_eV": {"r²SCAN+rVV10": {"highest_filled": -5.22, "lowest_empty": -4.77}, "HSE06-D3(BJ)": {"highest_filled": -5.39, "lowest_empty": -4.56}}, "dipole_e_Å": -0.1, "positions_Å": "Sn6 5.80 5.79 25.19; Si8 7.54 7.54 24.14; Si12 6.81 4.17 23.31; Si13 4.17 6.80 23.31"}, {"state": "Sn in the second atomic layer", "formula": "SnSi₁₁₁H₁₆", "forms_relaxed_by_dft": 2, "bonded_neighbours_Å": {"Sn12": "Si6 2.53, Si20 2.58, Si4 2.59, Si22 2.65"}, "loewdin_charges_e": {"Sn12": 0.2, "mean of all atoms": 0.04}, "gap_eV": {"r²SCAN+rVV10": 0.52, "HSE06-D3(BJ)": 0.91}, "band_edges_from_the_vacuum_eV": {"r²SCAN+rVV10": {"highest_filled": -5.31, "lowest_empty": -4.79}, "HSE06-D3(BJ)": {"highest_filled": -5.5, "lowest_empty": -4.59}}, "dipole_e_Å": -0.15, "positions_Å": "Si4 8.88 3.03 24.99; Si6 6.15 6.26 24.18; Sn12 6.93 3.93 23.54; Si20 5.34 2.61 22.01; Si22 8.17 5.48 21.79"}, {"state": "Sn in the third atomic layer (between the dimer rows)", "formula": "SnSi₁₁₁H₁₆", "forms_relaxed_by_dft": 2, "bonded_neighbours_Å": {"Sn20": "Si9 2.56, Si12 2.56, Si26 2.57, Si27 2.57"}, "loewdin_charges_e": {"Sn20": 0.18, "mean of all atoms": 0.04}, "gap_eV": {"r²SCAN+rVV10": 0.46, "HSE06-D3(BJ)": 0.85}, "band_edges_from_the_vacuum_eV": {"r²SCAN+rVV10": {"highest_filled": -5.28, "lowest_empty": -4.82}, "HSE06-D3(BJ)": {"highest_filled": -5.47, "lowest_empty": -4.62}}, "dipole_e_Å": -0.14, "positions_Å": "Si9 3.78 1.28 23.50; Si12 7.09 4.15 23.50; Sn20 5.44 2.72 22.17; Si26 6.85 1.26 20.59; Si27 4.03 4.17 20.59"}, {"state": "Sn in the third atomic layer (under a dimer row)", "formula": "SnSi₁₁₁H₁₆", "forms_relaxed_by_dft": 2, "bonded_neighbours_Å": {"Sn22": "Si30 2.55, Si28 2.55, Si14 2.65, Si12 2.65, Si6 3.05, Si5 3.06"}, "loewdin_charges_e": {"Sn22": 0.25, "mean of all atoms": 0.04}, "gap_eV": {"r²SCAN+rVV10": 0.53, "HSE06-D3(BJ)": 0.86}, "band_edges_from_the_vacuum_eV": {"r²SCAN+rVV10": {"highest_filled": -5.28, "lowest_empty": -4.74}, "HSE06-D3(BJ)": {"highest_filled": -5.42, "lowest_empty": -4.56}}, "dipole_e_Å": -0.2, "positions_Å": "Si5 10.15 4.82 24.11; Si6 6.16 6.05 24.11; Si12 6.83 3.91 23.61; Si14 9.48 6.95 23.60; Sn22 8.15 5.44 21.88; Si28 9.56 3.95 20.37; Si30 6.74 6.93 20.36"}, {"state": "Sn in the fourth atomic layer (between the dimer rows)", "formula": "SnSi₁₁₁H₁₆", "forms_relaxed_by_dft": 2, "bonded_neighbours_Å": {"Sn27": "Si38 2.55, Si21 2.55, Si20 2.56, Si35 2.56"}, "loewdin_charges_e": {"Sn27": 0.17, "mean of all atoms": 0.04}, "gap_eV": {"r²SCAN+rVV10": 0.44, "HSE06-D3(BJ)": 0.83}, "band_edges_from_the_vacuum_eV": {"r²SCAN+rVV10": {"highest_filled": -5.29, "lowest_empty": -4.84}, "HSE06-D3(BJ)": {"highest_filled": -5.48, "lowest_empty": -4.65}}, "dipole_e_Å": -0.14, "positions_Å": "Si20 5.54 2.62 22.22; Si21 2.62 5.53 22.21; Sn27 4.11 4.10 20.71; Si35 2.69 2.69 19.11; Si38 5.51 5.51 19.11"}, {"state": "Sn in the fourth atomic layer (under a dimer row)", "formula": "SnSi₁₁₁H₁₆", "forms_relaxed_by_dft": 2, "bonded_neighbours_Å": {"Sn30": "Si40 2.50, Si38 2.53, Si22 2.54, Si24 2.54"}, "loewdin_charges_e": {"Sn30": 0.15, "mean of all atoms": 0.04}, "gap_eV": {"r²SCAN+rVV10": 0.41, "HSE06-D3(BJ)": 0.78}, "band_edges_from_the_vacuum_eV": {"r²SCAN+rVV10": {"highest_filled": -5.3, "lowest_empty": -4.89}, "HSE06-D3(BJ)": {"highest_filled": -5.47, "lowest_empty": -4.7}}, "dipole_e_Å": -0.18, "positions_Å": "Si22 8.26 5.32 21.92; Si24 5.31 8.27 21.93; Sn30 6.84 6.85 20.48; Si38 5.32 5.32 19.14; Si40 8.33 8.33 19.11"}, {"state": "Sn in the sixth atomic layer", "formula": "SnSi₁₁₁H₁₆", "forms_relaxed_by_dft": 2, "bonded_neighbours_Å": {"Sn44": "Si52 2.52, Si36 2.53, Si38 2.53, Si54 2.54"}, "loewdin_charges_e": {"Sn44": 0.17, "mean of all atoms": 0.04}, "gap_eV": {"r²SCAN+rVV10": 0.42, "HSE06-D3(BJ)": 0.81}, "band_edges_from_the_vacuum_eV": {"r²SCAN+rVV10": {"highest_filled": -5.29, "lowest_empty": -4.87}, "HSE06-D3(BJ)": {"highest_filled": -5.48, "lowest_empty": -4.67}}, "dipole_e_Å": -0.16, "positions_Å": "Si36 8.19 2.55 19.33; Si38 5.31 5.52 19.34; Sn44 6.77 4.05 17.87; Si52 5.34 2.62 16.36; Si54 8.25 5.53 16.44"}, {"state": "Sn in the ninth atomic layer", "formula": "SnSi₁₁₁H₁₆", "forms_relaxed_by_dft": 2, "bonded_neighbours_Å": {"Sn70": "Si59 2.52, Si77 2.53, Si76 2.53, Si62 2.53"}, "loewdin_charges_e": {"Sn70": 0.17, "mean of all atoms": 0.04}, "gap_eV": {"r²SCAN+rVV10": 0.41, "HSE06-D3(BJ)": 0.8}, "band_edges_from_the_vacuum_eV": {"r²SCAN+rVV10": {"highest_filled": -5.29, "lowest_empty": -4.87}, "HSE06-D3(BJ)": {"highest_filled": -5.48, "lowest_empty": -4.68}}, "dipole_e_Å": -0.16, "positions_Å": "Si59 3.97 3.97 15.23; Si62 6.89 6.89 15.28; Sn70 5.44 5.44 13.80; Si76 6.89 3.99 12.32; Si77 3.99 6.89 12.32"}]}, "run_times": ["r²SCAN+rVV10 relaxation in our DFT code, with the learned potential PET-MAD choosing the steps, 16 runs (128 atoms): 65 to 323 s each on 16 vCPUs (AMD EPYC, Intel Xeon).", "r²SCAN+rVV10 single point in our DFT code, with a search for lower electronic states, 16 runs (128 atoms): 136 to 538 s each on 16 vCPUs (AMD EPYC, AMD EPYC 9755, Intel Xeon).", "rev-vdW-DF2 single point in our DFT code, with a search for lower electronic states, 8 runs (128 atoms): 90 to 233 s each on 16 vCPUs (AMD EPYC, Intel Xeon, Intel Xeon 6975P-C).", "RPBE single point in our DFT code, with a search for lower electronic states, 8 runs (128 atoms): 72 to 167 s each on 16 vCPUs (AMD EPYC, Intel Xeon).", "HSE06-D3(BJ) single point in our DFT code, with a search for lower electronic states, 8 runs (128 atoms): 452 to 1,925 s each on 16 vCPUs (AMD EPYC, Intel Xeon)."]}